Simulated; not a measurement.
{"formula": "Ca2InAlF8", "space_group": "P2/m", "property": "orbital make-up of the electronic states", "method": {"name": "r²SCAN, with Löwdin's projections of the states", "program": "our DFT code", "known_error": "In our tests on 61 crystals, our DFT code and VASP agreed within 0.05 eV on a centre and 1 point on a share nine times in ten, but another choice of orbitals often changes a share by 10 to 60% of itself, and typically moves a centre by 0.1 eV, or by 0.3 for an early metal's d and 0.7 for a metal's p."}, "notes": ["Our DFT code projects the states on free atoms' orbitals, made orthogonal by Löwdin's method, and our own script averages over energy, so counts and shares are approximate.", "A shell's centre is the mean energy of the middle 80% of its filled states, over all its element's atoms, and its marks are the means around their 10% and 90% points. Its count includes its share of the bonds, so a formally empty shell has one too.", "What a shell has below the lowest energy that is counted, as in the 2s bands of N, O and F, is left out, so its count can be short.", "Energies are from the valence-band top, and states are counted down to −12 eV, or −17 for In 5s. A shell may have gaps between its marks, so its centre is a mean and needn't be a level. Weight in a distant band can pull a mark far out, and the centre too.", "The shares of the highest filled and the lowest empty state are means over any states that are degenerate with them. Those within 0.3 eV can differ, since a flatter band nearby can outweigh that state.", "The rest of the states lies in shells that aren't named, such as most elements' outer s, or in no orbital, as between the atoms. Most metals' empty p shells aren't projected on, so their neighbours' counts and shares take in part of that weight.", "The empty d shell of Ca is projected on for the shares, and not for the counts.", "The d shell of Ca is wide enough to take in part of the neighbours' states, so its weight in the filled states can be too high.", "These states are calculated without spin–orbit coupling, which would split In 5p.", "The remaining notes are on the crystal's structure and ground state.", "The gap of a halide in r²SCAN is typically 25 to 35% too narrow, by our tests."], "structure": {"cell": {"a": 4.91, "b": 7.286, "c": 4.988, "beta": 90.58}, "sites": [["Ca", "2i", 0, 0.2583, 0], ["In", "1g", 0.5, 0, 0.5], ["Al", "1h", 0.5, 0.5, 0.5], ["F", "2m", 0.2268, 0, 0.8987], ["F", "2n", 0.244, 0.5, 0.7773], ["F", "4o", 0.3043, 0.326, 0.3283]], "relaxed_in": "r²SCAN", "starting_structure": "a calculated one from the Alexandria database"}, "values": {"filled_shells": {"In 5s": {"electrons_per_atom": 1.8, "centre_eV": -1.61, "lower_mark_eV": -6.3, "upper_mark_eV": -0.1}, "In 5p": {"electrons_per_atom": 0.5, "centre_eV": -5.24, "lower_mark_eV": -6.5, "upper_mark_eV": -3.7}, "Al 3p": {"electrons_per_atom": 0.5, "centre_eV": -6.73, "lower_mark_eV": -7.0, "upper_mark_eV": -5.1}, "F 2p": {"electrons_per_atom": 5.7, "centre_eV": -5.24, "lower_mark_eV": -6.9, "upper_mark_eV": -4.2}}, "shares_within_0.3_eV_of_the_valence_band_top_percent": {"In 5s": 65, "F 2p": 28, "Ca 3d": 2, "Al 3p": 1, "In 5p": 1, "the rest": 3}, "shares_within_0.3_eV_of_the_conduction_band_bottom_percent": {"In 5p": 73, "F 2p": 7, "Ca 3d": 6, "In 5s": 1, "Al 3p": 1, "the rest": 12}, "shares_of_the_highest_filled_state_percent": {"In 5s": 68, "F 2p": 27, "Ca 3d": 2, "Al 3p": 1, "the rest": 2}, "shares_of_the_lowest_empty_state_percent": {"In 5p": 74, "F 2p": 6, "Ca 3d": 5, "Al 3p": 1, "the rest": 14}}, "ground_state": {"method": "r²SCAN", "program": "our DFT code", "energy_above_hull_meV_per_atom": 118, "magnetic_order": "none"}, "run_times": {"this_property": ["Our DFT code, r²SCAN single point with density of states, 2 runs (12 atoms, 100 k-points, 968-point k-mesh for the density of states): 19 to 22 s each on 16 vCPUs (AMD EPYC).", "Of these, the runs added for the analysis of the shells (methods run: r²SCAN) used 5.1 vCPU-minutes.", "Of these, the runs added for the analysis of the band edges (methods run: r²SCAN) used 5.9 vCPU-minutes.", "A calculation may also rest on runs that weren't added for it."]}}